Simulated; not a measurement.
{"formula": "Mo2RhPt6", "space_group": "C2/m", "property": "orbital make-up of the electronic states", "method": {"name": "r²SCAN, with Löwdin's projections of the states", "program": "our DFT code", "known_error": "In our tests on 61 crystals, our DFT code and VASP agreed within 0.05 eV on a centre and 1 point on a share nine times in ten, but another choice of orbitals often changes a share by 10 to 60% of itself, and typically moves a centre by 0.1 eV, or by 0.3 for an early metal's d and 0.7 for a metal's p."}, "notes": ["Our DFT code projects the states on free atoms' orbitals, made orthogonal by Löwdin's method, and our own script averages over energy, so counts and shares are approximate.", "A shell's centre is the mean energy of the middle 80% of its filled states, over all its element's atoms, and its marks are the means around their 10% and 90% points. Its count includes its share of the bonds, so a formally empty shell has one too.", "Energies are from the Fermi level, and states are counted down to −12 eV, or −17 for Mo 4d. A shell may have gaps between its marks, so its centre is a mean and needn't be a level. Weight in a distant band can pull a mark far out, and the centre too.", "Densities of states are of both spins, and are converged to about 5%, except beside narrow peaks and in dips. Those at the Fermi level are averaged over about 0.1 eV, so beside a steep edge they take in its tail.", "The rest of the states lies in shells that aren't named, such as most elements' outer s, or in no orbital, as between the atoms. Most metals' empty p shells aren't projected on, so their neighbours' counts and shares take in part of that weight.", "These states are calculated without spin–orbit coupling, which would split Pt 5d."], "structure": {"cell": {"a": 8.816, "b": 3.894, "c": 8.335, "beta": 109.14}, "sites": [["Mo", "4i", 0.3329, 0, 0.7744], ["Rh", "2a", 0, 0, 0], ["Pt", "4i", 0.0017, 0, 0.677], ["Pt", "4i", 0.3281, 0, 0.4408], ["Pt", "4i", 0.3321, 0, 0.1048]], "relaxed_in": "r²SCAN", "starting_structure": "a calculated one from the Alexandria database"}, "values": {"filled_shells": {"Mo 4d": {"electrons_per_atom": 5.1, "centre_eV": -3.34, "lower_mark_eV": -6.5, "upper_mark_eV": -0.6}, "Rh 4d": {"electrons_per_atom": 8.3, "centre_eV": -2.81, "lower_mark_eV": -5.8, "upper_mark_eV": -0.5}, "Pt 5d": {"electrons_per_atom": 8.9, "centre_eV": -3.92, "lower_mark_eV": -6.4, "upper_mark_eV": -1.2}}, "states_at_the_fermi_level_per_eV_per_atom": 0.75, "mean_states_per_eV_per_atom_in_ranges_from_the_fermi_level": {"−1.5 to 0 eV": 0.88, "−0.3 to 0 eV": 0.83, "0 to 0.3 eV": 0.65, "0 to 1.5 eV": 0.94}, "shares_at_the_fermi_level_percent": {"Pt 5d": 43, "Mo 4d": 30, "Rh 4d": 18, "the rest": 9}, "states_at_the_fermi_level_per_eV_per_atom_of_its_element": {"Mo 4d": 1.02, "Rh 4d": 1.2, "Pt 5d": 0.48}}, "ground_state": {"method": "r²SCAN", "program": "our DFT code", "energy_above_hull_meV_per_atom": 14, "magnetic_order": "none"}, "notes_on_the_results": {"notes": ["Within 1.5 eV of the Fermi level the density of states, per eV and atom and averaged over about 0.1 eV, is highest (1.33) at +1.15 eV. Within 1.5 eV of the Fermi level it is lowest (0.63) at +0.20 eV."]}, "run_times": {"this_property": ["Our DFT code, r²SCAN single point with density of states (9 atoms, 10×10×10 k-mesh, 19×19×19 k-mesh for the density of states): 90 s on 16 vCPUs (AMD EPYC)."]}}